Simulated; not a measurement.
{"formula": "Li4P2S6", "space_group": "P-3m1", "property": "point defect", "of": {"defect": "O on S's site", "site": ["S", "6i", 0.1082, 0.8918, 0.7412]}, "method": {"name": "r²SCAN supercell at one k-point, searched from several starting structures in PBEsol, corrected for its size, and set against HSE06's band edges", "program": "VASP 6.6.1, with our DFT code for the band edges and the permittivity, and pydefect 0.10.1 for the correction", "known_error": "This sort of defect wasn't checked systematically, but donors' levels deeper than 0.1 eV were 0.4 eV from measured ones on average, and anion vacancies' 0.6 eV, and localised holes were up to 0.8 eV too deep; formation energies were 0.5 eV off for Schottky and Frenkel pairs, nearly all in halides, and a like calculation of neutral oxygen vacancies was 0.8 eV off."}, "notes": ["O₂ is taken as no richer than at 1000 K and 1 bar, and all else is at 0 K.", "An electron that might trap itself beside it wasn't sought. Only the nearest neighbours are listed, so longer bonds may be left out. HSE06 often makes so wide a gap too narrow, by a few tenths of an eV or, in the widest, by over 2 eV, so levels may lie further from one edge or both than is given, and one just inside the true gap may be missed. The edges' error also passes into the formation energies of charged states, and of those with a shallow or localised carrier.", "The remaining notes are on the crystal's structure and ground state.", "The gap in r²SCAN is typically 20 to 30% too narrow, by our tests."], "caution": "Some of these results are doubtful; see the notes after them.", "values": {"host_band_gap_eV": 3.72, "stable_charges": [1, 0], "further_charges_may_be_stable": true, "transition_levels": [{"charges": "+1/0", "above_valence_band_eV": 0.17, "below_conduction_band_eV": 3.55, "kind": "hole localised at the defect"}], "formation_energy_with_fermi_level_at_valence_band_top_eV": {"+1": 0.55, "0": 0.72}, "formation_energy_with_fermi_level_in_mid_gap_eV": 0.72, "growth_for_these_energies": {"favours_the_defect": "most", "chemical_potentials_from_elements_at_0_K_eV": {"O": -3.24, "S": -0.32}, "in_equilibrium_with": ["solid PS (structure by analogy)", "solid Li₃PO₄ from the Materials Project"]}, "unpaired_electrons": {"+1": 1, "0": 0}}, "structure": {"cell": {"a": 10.541, "c": 6.608}, "sites": [["Li", "6g", 0.3331, 0, 0], ["Li", "6h", 0.3335, 0, 0.5], ["P", "2c", 0, 0, 0.3302], ["P", "2d", "1/3", "2/3", 0.1654], ["P", "2d", "1/3", "2/3", 0.8239], ["S", "6i", 0.1082, 0.8918, 0.7412], ["S", "6i", 0.2253, 0.7747, 0.2392], ["S", "6i", 0.4416, 0.5584, 0.7534]], "relaxed_in": "r²SCAN", "starting_structure": "a calculated one from the Materials Cloud three-dimensional crystals database, as copied in the data set Massive Atomic Diversity"}, "ground_state": {"method": "r²SCAN", "program": "our DFT code", "energy_above_hull_meV_per_atom": 0, "magnetic_order": "none"}, "notes_on_the_results": {"notes": ["Charges from +2 to −2 were calculated, in a supercell of 72 atoms whose images lie 10.5 Å apart. There, at one mean-value k-point, away from Γ, VASP relaxed 19 defect structures with PBEsol, and then, with r²SCAN, the best at each charge that the defect held. A relaxation stops, often at its first step in the second functional, once it is predicted to gain under 4 meV more in the first or 8 meV in the second, and that gain is counted. One that runs out of steps may have up to 50 meV left. The size correction (after Kumagai and Oba) uses a static permittivity of 9.2 to 11.3 by axis. Of three sites it is on the one that is lowest at a charge of 0, by 0.08 and 0.08 eV in PBEsol. Its other charges were started only there, and on another site its levels may differ.", "Aligned by the mean electrostatic potential, HSE06's valence-band top lies 0.45 eV below r²SCAN's, and its conduction-band bottom 0.20 eV above r²SCAN's, whose gap is 3.08 eV with the supercell's settings. Unless it is said below, a deep level stays put while those edges move, so its depth changes by that edge's shift.", "At the level (+1/0) the hole is localised on a pair of S that were 3.42 Å apart. Its energy is taken from the orbital that it empties, in the distorted cell with that orbital filled, since r²SCAN would spread it out, and moves with the valence-band top from r²SCAN to HSE06.", "At a charge of 0, it has 1 P at 1.55 Å, where S had 1 P at 2.03 Å, and lies 0.5 Å off the site. At a charge of −2, it has 1 P at 1.54 Å, where S had 1 P at 2.03 Å, and lies 0.5 Å off the site. At a charge of +1 the defect has the localised hole. It is shared by two S, which close from 3.42 to 3.25 Å and hold 42% and 25% of its orbital.", "The following capture's numbers are only for information, and aren't settled, since the energy of one of its two charges isn't. At a charge of −2 the defect can capture a hole from the valence-band top, which frees 3.15 eV. The atoms then move, by 2.5 amu^½ Å in mass-weighted distance, and give 0.88 eV to phonons, so the emission peaks at 2.27 eV. Of that relaxation, 0.14 eV is the correction for the cell's size, mostly for the ions' polarisation beyond it. The motion and its forces are only those within the cell. By the forces that set off that motion, the phonons' mean energy is 38 meV, and so the Huang–Rhys factor is 23. That makes the band 0.43 eV wide at half its height in the cold, and 0.54 eV at 300 K. The two states' parabolas cross 1.5 eV up, which is the classical barrier to capture without light. Any error in HSE06's gap passes into these energies. This capture is at the level (−1/−2), 3.15 eV above the valence-band top and 0.57 eV below the conduction-band bottom. That isn't among the levels above, since the state at a charge of −1 misses being stable by 0.06 eV where it comes nearest. In that state, with one unpaired electron and 90% of the atoms' spin on one P and three S, it has 1 P at 1.54 Å, where S had 1 P at 2.03 Å, and lies 0.5 Å off the site.", "At a charge of −2, but for the move of the conduction-band bottom to HSE06's, electrons are bound hardly more deeply than in the perfect crystal, if at all, and may lie on the host. So that charge isn't counted. Whether a charge more negative than 0 is stable isn't known, since that turns on an energy that this method can't give.", "These numbers aren't settled, and are only for information. With the Fermi level at the valence-band top, the formation energy came out at 3.99 eV at a charge of −1 and 7.14 eV at −2. Counted from the valence-band top, the runs put the level (0/−2) at 3.21 eV.", "With the Fermi level at the valence-band top, the formation energy is 1.81 eV at a charge of +2. By these runs that charge is never stable, and in a larger cell the defect may not keep it.", "The remaining notes are on the crystal's structure and ground state.", "Learned potentials relaxed some other structures of this formula and put them higher, and DFT didn't calculate them, so one may still be lower."]}, "run_times": {"this_property": ["Our DFT code, r²SCAN single point (36 atoms, 18 k-points): 13 s on 4 vCPUs (Intel Xeon).", "Our DFT code, HSE06 single point with band energies (36 atoms, 9 k-points, bands at 2 k-points): 2.0 min on 16 vCPUs (Intel Xeon).", "Our DFT code, r²SCAN single point with band energies (36 atoms, 36 k-points, bands at 4 k-points): 13 s on 16 vCPUs (AMD EPYC).", "Our DFT code, r²SCAN DFPT Γ-point phonons, permittivity and Born charges with their ground state (36 atoms, 18 k-points, further k-points of its own for the field's response): 63 s on 16 vCPUs (Intel Xeon).", "pydefect, finite-size charge corrections, 29 runs: 2 to 5 s each on 4 vCPUs (AMD EPYC), summing to 80 s.", "Its runs, timed or not, include those on the perfect crystal, and any on an element, but not those behind its hull of competing phases."]}}